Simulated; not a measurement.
{"step": "TiCpCl3* + AlH2* → TiCpCl2* + AlH2Cl*", "abbreviations": {"Cp": "cyclopentadienyl, C5H5"}, "face": "Al₃Ti(110)", "about": "Part of a network of reactions for the thermal atomic layer deposition of Al3Ti on itself. The slab was cut from the crystal at rev-vdW-DF2's lattice (a = 3.833, c = 8.610 Å), and is 8.1 Å thick, with its lowest 57% of atoms held and Al outermost. In rev-vdW-DF2 it had the lowest surface energy of 23 endings of 9 low-index faces that aren't polar, each in its smallest cell, at chemical potentials midway between those of the film's equilibria with its two neighbouring solids. In rev-vdW-DF2's tests of this slab with Cl, CO and an adatom, a finer k-mesh than the energies' moved an energy of adsorption by up to 0.03 eV (1.9%), a wider cell (where the site was the same) by 0.007 eV (0.5%), and more held layers by 0.07 eV (4.5%), where the percentages are of those energies' mean size.", "method": "Plane-wave PAW DFT in our DFT code. rev-vdW-DF2 made the structures and vibrations, from starts that learned potentials proposed, and r²SCAN+rVV10, optB88-vdW and RPBE are single points on those structures. optB88-vdW is close kin to rev-vdW-DF2, so their agreement shows little, and RPBE has no dispersion, so it binds large fragments too weakly. A star marks what is adsorbed. Each fragment is alone in its cell on a clean face, where a film that grows is crowded and rough. Energies are electronic, with no zero-point energy unless they say so. The slab is Al88Ti24, with its lowest 64 atoms held, in a cell of 1.87 nm² by 27.5 Å, with a dipole correction. Its k-mesh is 2×2 shifted for structures and 2×2 shifted for energies, which are extrapolated from a Gaussian smearing of 0.2 eV. Each energy had a search for lower electronic states. rev-vdW-DF2's also tested for a magnet, and the other methods have spin only where it found one. Wavenumbers are with the slab held still, so by the reduced mass the stretch of a bond to one of its atoms is too low, by up to about half where that atom is much the lighter. Reactants and products are each at their lowest found, and apart, from runs that aren't among those timed here. For a metal complex that any cycle doses, a whole silane, H2, O2, O3 and N2O, that is only among the forms in which it lands from the gas. Atoms count as bonded within 1.22 times the sum of their covalent radii plus 0.1 Å, and hollows of different stacking aren't told apart.", "search": "The learned potential PET-MAD began 18 scans and 40 guesses with the bonds half made, and refined the lowest. Another learned potential climbed from 32 copies of the lowest tops. DFT tried 4 of the lowest paths, and a lower one may exist. Moves between sites and conformers are taken to be faster than the step. One calculator jumped between all these structures, which is the likely cause of any warning on its trajectory's energy.", "known_errors": ["Against 15 barriers of small molecules on Ru, Rh, Ir and NiAl, derived from measurements (three are those of functionals that match molecular beams, one of them RPBE), the mean absolute error was 0.41 eV (46% of the mean size) in rev-vdW-DF2, 0.50 (55%) in r²SCAN+rVV10, 0.35 (39%) in optB88-vdW and 0.16 (18%) in RPBE. On average rev-vdW-DF2 put the 7 from the gas 0.56 eV (77%) too low, the 5 splittings on the surface 0.29 eV (31%) too low and the 3 recombinations 0.28 eV (22%) too high. In rev-vdW-DF2, 29 differences between them of over 0.2 eV (0.87 on average) were 58% off, and 86% had the right sign. So rev-vdW-DF2 missed our pass mark (0.2 eV and 25%, with differences under 50% off and 85% right in sign). RPBE met it. Trends between faces are barely tested. No measured case had a halogen, a precursor or a large ligand, or was on Mo or a silicide.", "In all 26 whole reactions that were checked against tabulated enthalpies (of metal halides, carbonyls and RuO₄), all four methods put the way from the gaseous precursor to the film too far uphill, by a mean 1.6 to 1.9 eV a molecule (47% to 57% of the mean size). Their spread doesn't show this error, and how it's shared among the steps is unknown.", "A random 162 steps were searched again on PET-MAD alone, about three times as hard and from another seed. In rev-vdW-DF2 its top was over 0.1 eV lower (about 14% of a typical barrier) in 24, and that much higher in 11. Only 10 of the lower ones were converged saddles that lead to the products, and those were at most 0.5 eV lower.", "As a test of the program alone, VASP made r²SCAN+rVV10 single points on the same structures for 1099 steps of smaller fragments without spin. Its barriers differed from our DFT code's by a mean 0.004 eV (0.6% of their mean size), and by at most 0.03."], "outcome": "On the lowest proposed path DFT couldn't converge this step's saddle, so the barrier is only an estimate, which may be too high or too low. The top is no stationary point: DFT relaxed it with its reacting coordinates held where PET-MAD's path was highest, and with springs on any other bond within the adsorbate that was about to part. ", "reaction_energy_eV": {"rev-vdW-DF2": -1.17, "r²SCAN+rVV10": -1.24, "optB88-vdW": -1.06, "RPBE": -0.77, "range": "0.47 eV, 44% of their mean size (0.18 eV without RPBE)", "signs": "agree"}, "in_rev-vdW-DF2": {"apart": {"TiCpCl3*": "Cl to 1 Al (×2)", "AlH2*": "Al to 3 Al and 1 Ti; H to 1 Al", "AlH2Cl*": "Al to 2 Al and 1 Ti; H to 1 Al (×2)", "TiCpCl2*": "Ti to 4 Al and 1 Ti; Cl to 1 Al (×2)"}, "at_the_top": {"bonds_to_the_slab_Å": {"Cl12–Al(s)": [2.47], "Cl13–Al(s)": [2.42], "Al15–Al(s)": [2.59, 2.65, 3.07, 3.12], "Al15–Ti(s)": [2.63], "H16–Al(s)": [1.73], "H17–Al(s)": [1.87]}, "own_bonds_Å": {"Ti1–C2": 2.41, "Ti1–C4": 2.35, "C2–C4": 1.42, "Ti1–C6": 2.32, "C4–C6": 1.42, "Ti1–C8": 2.35, "C6–C8": 1.43, "Ti1–C10": 2.4, "C2–C10": 1.41, "C8–C10": 1.42, "Ti1–Cl12": 2.45, "Ti1–Cl13": 2.52, "Ti1–Cl14": 2.62, "Cl14–Al15": 2.29, "Al15–H16": 1.8, "Al15–H17": 1.75}, "bader_charge_e": -1.79, "bader_charges_e": {"Ti1": 1.51, "C2": -0.11, "C4": -0.16, "C6": -0.16, "C8": -0.13, "C10": -0.13, "Cl12": -0.78, "Cl13": -0.8, "Cl14": -0.81, "Al15": 1.15}, "work_function_eV": {"clean": 4.31, "with_it": 4.1}, "d_band_centre_of_the_bonded_atoms_when_clean_eV": 1.23, "moment_of_the_cell_μB": 1.19, "largest_move_of_a_slab_atom_Å": 0.16, "wavenumbers_cm-1": "18i 26 41 44 45 75 94 108 123 135 158 179 195 219 223 230 239 287 312 351 372 520 591 593 657 782 802 810 824 829 834 884 909 1003 1014 1054 1059 1107 1125 1253 1270 1342 1354 1365 1424 1433 3126 3137 3141 3161 3170"}}, "notes": ["TiCpCl3* is taken as it lands from the gas, with no full bond from its Ti to the slab. A form with one may be much lower, and may be the one in which it lands on another face.", "Whatever has over nine atoms other than H is in a wider cell than the rest. Each energy is taken against its own cell's clean slab."], "doubts": ["Some of these results are doubtful; see the notes after them."], "notes_on_the_results": {"doubts": ["TiCpCl3* has a moment in r²SCAN+rVV10 that differs from rev-vdW-DF2's by over 2 μB, so that energy may include the slab's own magnetism.", "TiCpCl2* has a moment in r²SCAN+rVV10 that differs from rev-vdW-DF2's by over 2 μB, so that energy may include the slab's own magnetism.", "The top has a moment in r²SCAN+rVV10 that differs from rev-vdW-DF2's by over 2 μB, so that energy may include the slab's own magnetism."]}, "run_times": ["a search for a fragment's poses with the learned potential PET-MAD (126 atoms): 794 s on 16 vCPUs (AMD EPYC).", "a search for a step's saddles with the learned potential PET-MAD (129 atoms): 2,552 s on 16 vCPUs (AMD EPYC).", "rev-vdW-DF2 search for a saddle and its ends in our DFT code, with the learned potential PET-MAD choosing the steps (129 atoms): 11,168 s on 16 vCPUs (Intel Xeon).", "rev-vdW-DF2 relaxation of a slab in our DFT code (112 atoms): 39 s on 16 vCPUs (AMD EPYC).", "rev-vdW-DF2 single point on a slab in our DFT code, with a search for lower electronic states, 3 runs (112 to 129 atoms): 21 to 369 s each on 16 vCPUs (AMD EPYC, Intel Xeon).", "r²SCAN+rVV10 single point on a slab in our DFT code, with a search for lower electronic states, 2 runs (112 to 129 atoms): 121 to 1,529 s each on 16 vCPUs (AMD EPYC, Intel Xeon).", "optB88-vdW single point on a slab in our DFT code, with a search for lower electronic states, 2 runs (112 to 129 atoms): 41 to 387 s each on 16 vCPUs (AMD EPYC, Intel Xeon).", "RPBE single point on a slab in our DFT code, with a search for lower electronic states, 2 runs (112 to 129 atoms): 27 to 159 s each on 16 vCPUs (AMD EPYC).", "searches for saddles and their ends with a learned potential, and not DFT (129 atoms): 34 s on one shared H100.", "rev-vdW-DF2 force constants of an adsorbate by finite differences in our DFT code, 3 runs (129 atoms): 1,280 to 3,881 s each on 16 vCPUs (AMD EPYC, Intel Xeon)."]}